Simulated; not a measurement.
{"formula": "Sr3Ca12La", "space_group": "P4/mmm", "property": "Bader charges", "method": {"name": "r²SCAN, with Bader's analysis of the density", "program": "our DFT code", "known_error": "In our tests on over 100 crystals, our DFT code's and VASP's mean charges of an element differed by 0.01 e in the median, and by about 0.3 e at most, in perchlorates, where our DFT code's match a calculation with all the electrons."}, "notes": ["Sites are numbered by element in the order of the structure's list, and are given only where an element's atoms differ by 0.05 e or more.", "A Bader charge is not an oxidation state: in a salt it's usually smaller, and in an alloy it also counts how the atoms share the space.", "Our own script averages the atoms' charges, and gives any maximum of the density on a bond between two like atoms of a non-metal or metalloid to those atoms.", "Electrons between the atoms, as in an electride, count as an atom's unless the density has a maximum there.", "The remaining notes are on the crystal's structure and ground state.", "r²SCAN can give a metal moments that are too large, or that the real one lacks, and can choose the wrong order."], "structure": {"cell": {"a": 5.696, "c": 22.451}, "sites": [["Sr", "1a", 0, 0, 0], ["Sr", "2g", 0, 0, 0.2561], ["Ca", "1c", 0.5, 0.5, 0], ["Ca", "1d", 0.5, 0.5, 0.5], ["Ca", "2h", 0.5, 0.5, 0.2541], ["Ca", "4i", 0, 0.5, 0.1278], ["Ca", "4i", 0, 0.5, 0.3823], ["La", "1b", 0, 0, 0.5]], "relaxed_in": "r²SCAN", "starting_structure": "a calculated one from the Alexandria database"}, "values": {"mean_charges_e": {"Sr": 0.85, "Ca": 0.01, "La": -2.73}, "charges_of_unlike_sites_e": {"Ca1": 0.02, "Ca2": 0.85, "Ca3": -0.47, "Ca4": -0.46, "Ca5": 0.52}, "mean_basin_volumes_Å3": {"Sr": 33.0, "Ca": 44.3, "La": 97.7}}, "ground_state": {"method": "r²SCAN", "program": "our DFT code", "energy_above_hull_meV_per_atom": 26, "magnetic_order": "antiferromagnetic"}, "run_times": {"this_property": ["Our DFT code, r²SCAN single point with Bader charges (32 atoms, 144 k-points, spin-polarised): 15 min on 32 vCPUs (AMD EPYC)."]}}